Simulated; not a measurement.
{"material": "amorphous SiO₂/largely crystalline HfO₂ with an oxide layer of 50% Dy and 50% Nb", "family": "dipole layers between amorphous silica and largely crystalline hafnia", "design": {"dopant": "Dy", "codopant": "Nb", "share": 50}, "added_cations_1e14_per_cm2": {"Dy": 3.63, "Nb": 3.63}, "method": "Learned potentials made this structure. NEP89 quenched the two films, and PET-MAD relaxed them, and then, with every mass set to 25 u, melted the middle of the stack at 5000 K, held it at 3200 K for 4.5 ps, cooled it to 1400 K in 9 ps and then to 100 K, and relaxed it. r²SCAN in our DFT code at 500 eV (PAW, Γ point, dipole correction) then relaxed it for up to 12 steps, towards 0.12 eV/Å. Atoms tagged 0 stayed where the potentials put them, and those tagged 2 moved as one body. The undoped stacks' and crystalline oxides' values were calculated beforehand in our DFT code, with the same PAW files. A threshold shift is the vacuum step of a blank, which is the same stack with a layer of HfO₂, less this stack's. The learned potential is poor for open 4f shells, so it melted Y in place of Dy, and only the DFT relaxation tells the two apart. There Dy is trivalent, with its 4f electrons held in the core, so their levels are left out of the gap.", "check_against_measurements": "This method missed its check: for six elements, differences between mean shifts were 0.32 V off, where 0.25 was allowed and predicting no change gives 0.44. That supports a large change's direction, and not its size. The other quantities are unchecked. Measured with Dy alone, in other stacks: about −0.25 V from a 1 nm cap, of which an unknown share reached the interface (Van Elshocht et al., Journal of Vacuum Science and Technology B 27, 209, 2009). No measured shift was compared for Nb.", "limits": "There is no silicon channel, gate metal or fixed charge, and the layer was put at the interface by hand. The potentials have no explicit long-range electrostatics. PET-MAD's energies favour large dipoles more than r²SCAN's do, so it probably exaggerates differences between layers. The slab's free faces can set its gap. The melt's height is fixed by an assumed volume for each oxide, which the added thickness mostly repeats.", "note": "This is one small glass. Its step scatters from glass to glass by 0.6 to 1.2 V, depending on the layer, so only the mean of many is a prediction. A state's shares are as our DFT code divides it among the atoms, and another division would give other shares.", "caution": "Some of these results are doubtful; see the notes after them.", "zero_of_the_shifts": "The blank only adds HfO₂ to HfO₂, which should shift nothing, yet its vacuum step lies 0.26 ± 0.05 V from that of the stack with no layer, for an unknown cause. So the zero of these shifts is unsure by about that much, and those from the blank were mostly more negative than the measured ones.", "threshold_shift_of_all_cells_V": {"mean": -0.308, "standard_error": 0.074, "cells": 126, "mean_from_the_stack_with_no_layer": -0.041}, "r2SCAN": {"vacuum_step_hafnia_less_silica_eV": -1.06, "slab_gap_eV": 2.953, "highest_filled_state_shares": {"Si": 0.04, "O": 0.95, "Hf": 0.0, "Nb": 0.0, "Dy": 0.01}, "lowest_empty_state_shares": {"Si": 0.0, "O": 0.31, "Hf": 0.02, "Nb": 0.65, "Dy": 0.01}, "threshold_shift_V": -1.082, "largest_force_left_eV_per_angstrom": 0.094, "dopants": {"Dy": {"effective_coordination_number": 5.6, "oxygen_bond_angstrom": 2.26, "share_of_its_oxygens_on_Si": 0.25, "share_of_its_oxygens_on_Hf": 0.45}, "Nb": {"effective_coordination_number": 4.87, "oxygen_bond_angstrom": 1.928, "share_of_its_oxygens_on_Si": 0.21, "share_of_its_oxygens_on_Hf": 0.53}}, "Si_O_Si_bridges": 44, "oxygens_on_one_Si": 8, "O_O_bonds": 0}, "structure_from_the_learned_potentials": {"cell_angstrom": [10.5, 10.5, 30.0], "elements": "Si Si O O O Si O Si Si O O Si O O Si O O O O O O Si O O Si Si Si Si O O O Si O O O O Si O Si O O O O O Si O O O Si O O Si O Si O O Si O O O Si O Si O O O O O Si O Si O Hf O Hf O O O O O O O O O Hf Hf Hf Hf O O O O O O O Hf Hf Hf O O O O O Hf Hf O O O O Hf O Hf O O O Hf O Hf Hf O Hf O O Hf O O O O Hf Hf Hf O Hf O O O O O Hf O Hf O O O Nb O O O O O Dy O Nb O O Nb O O Dy O O Nb O Dy Dy O O O", "tags": "110100111011100001001011010000100110001000000011011111000101111100111011111111111121212121222112112221222221222212122122121212212121112121111222111111111111111111111111", "positions_angstrom": [[1.593, 5.305, 11.858], [6.72, 8.172, 9.525], [6.332, 1.3, 5.459], [7.05, 5.331, 11.382], [5.314, 8.679, 8.667], [4.929, 1.329, 6.313], [6.689, 2.759, 11.134], [0.07, 2.823, 10.793], [1.896, 7.673, 15.501], [9.841, 3.925, 7.187], [9.221, 3.582, 11.379], [6.856, 9.456, 12.345], [4.742, 4.333, 11.903], [1.359, 10.039, 5.706], [8.41, 9.022, 7.654], [3.289, 8.158, 5.886], [5.456, 6.79, 6.683], [1.167, 3.655, 11.791], [3.045, 9.826, 7.899], [9.927, 9.384, 7.225], [4.632, 6.359, 10.366], [8.284, 3.799, 7.648], [4.18, 1.953, 11.869], [0.98, 6.452, 16.077], [10.483, 0.13, 6.351], [3.92, 5.941, 13.962], [7.74, 1.018, 6.234], [6.879, 6.454, 7.377], [4.402, 2.863, 6.393], [0.426, 1.409, 7.221], [8.095, 10.471, 11.955], [3.821, 6.833, 6.666], [3.861, 0.31, 5.623], [6.027, 2.845, 13.662], [0.813, 3.68, 14.886], [8.003, 7.577, 7.049], [0.567, 2.962, 7.613], [3.082, 6.84, 8.144], [5.441, 2.901, 12.169], [7.867, 2.301, 7.22], [8.279, 9.181, 9.246], [9.19, 0.723, 5.48], [6.716, 6.516, 8.996], [3.444, 5.372, 6.039], [4.472, 10.071, 8.672], [1.948, 3.514, 7.038], [7.036, 8.785, 13.755], [4.078, 10.441, 10.18], [2.856, 9.693, 6.269], [0.485, 6.46, 12.166], [10.42, 1.214, 11.077], [3.464, 5.809, 9.361], [6.632, 8.318, 11.12], [9.7, 0.169, 12.191], [8.104, 3.951, 9.24], [0.556, 2.949, 9.231], [3.469, 4.04, 6.989], [1.951, 8.845, 16.63], [7.447, 10.14, 7.016], [2.745, 0.05, 12.593], [7.745, 3.944, 10.796], [10.307, 9.14, 12.246], [5.468, 5.748, 11.617], [9.485, 5.239, 20.602], [3.98, 4.497, 8.494], [5.157, 0.792, 7.847], [2.208, 5.554, 10.367], [9.353, 7.356, 14.112], [4.071, 0.315, 11.755], [7.414, 4.981, 6.952], [0.034, 7.761, 13.137], [5.471, 10.293, 12.358], [7.64, 6.295, 20.42], [1.096, 0.931, 15.558], [7.612, 1.036, 20.42], [4.252, 5.031, 18.852], [0.729, 10.337, 18.546], [6.045, 7.02, 16.771], [0.631, 7.811, 18.997], [2.312, 10.439, 20.538], [7.665, 4.784, 18.966], [9.339, 2.517, 20.763], [2.398, 9.488, 24.532], [5.836, 7.694, 20.716], [2.396, 2.804, 23.006], [2.448, 3.734, 19.236], [5.895, 8.053, 23.012], [9.348, 8.875, 19.181], [4.146, 6.649, 22.526], [5.996, 2.489, 20.864], [9.397, 9.484, 24.537], [7.646, 9.171, 22.719], [2.395, 1.428, 24.479], [9.387, 7.747, 20.902], [7.388, 2.237, 15.639], [4.148, 0.138, 24.104], [2.444, 8.945, 19.069], [9.459, 3.806, 19.116], [2.396, 6.678, 24.482], [0.646, 9.171, 22.716], [0.649, 6.65, 22.525], [7.831, 7.587, 18.878], [0.646, 3.921, 22.714], [5.896, 2.805, 23.007], [7.647, 0.137, 24.105], [2.394, 4.236, 24.533], [7.644, 6.651, 22.526], [5.883, 5.178, 20.688], [4.145, 1.4, 22.523], [7.647, 5.388, 24.105], [0.649, 1.399, 22.521], [9.396, 2.804, 23.006], [2.402, 5.231, 20.612], [5.898, 4.232, 24.536], [5.912, 10.466, 20.514], [4.146, 5.388, 24.107], [7.648, 1.4, 22.522], [4.571, 5.829, 16.938], [0.647, 5.387, 24.104], [9.397, 6.675, 24.479], [0.662, 1.162, 20.417], [4.147, 3.922, 22.718], [2.502, 7.789, 20.814], [9.396, 8.054, 23.01], [4.053, 10.109, 18.766], [4.149, 9.174, 22.715], [9.396, 1.424, 24.475], [5.398, 1.457, 16.833], [2.397, 8.054, 23.009], [4.162, 0.973, 20.37], [0.647, 0.138, 24.102], [3.89, 7.456, 18.561], [4.189, 6.408, 20.423], [6.788, 9.715, 16.537], [5.896, 9.482, 24.541], [4.116, 2.502, 19.059], [9.397, 4.234, 24.534], [2.347, 2.493, 20.91], [5.897, 3.72, 19.208], [7.754, 10.244, 18.746], [0.675, 6.384, 20.41], [5.897, 1.422, 24.474], [7.647, 3.922, 22.716], [5.894, 6.673, 24.482], [0.326, 10.207, 16.717], [3.7, 2.29, 14.911], [9.686, 3.824, 16.97], [5.642, 4.076, 17.038], [9.564, 8.809, 16.832], [10.04, 1.048, 13.517], [7.775, 7.974, 15.513], [9.259, 0.887, 16.751], [0.868, 4.627, 16.498], [2.632, 5.445, 13.121], [1.348, 8.161, 14.083], [7.212, 0.924, 17.083], [2.564, 4.207, 17.108], [0.735, 2.526, 18.928], [5.884, 8.808, 18.648], [9.478, 10.447, 20.537], [4.589, 4.886, 14.99], [5.325, 2.849, 15.489], [3.4, 6.974, 15.223], [9.507, 2.35, 15.177], [1.988, 1.736, 13.681], [0.655, 5.038, 18.709], [5.06, 6.584, 12.983], [7.463, 2.236, 18.695]]}, "structure_after_r2SCAN": {"cell_angstrom": [10.5, 10.5, 30.0], "elements": "Si Si O O O Si O Si Si O O Si O O Si O O O O O O Si O O Si Si Si Si O O O Si O O O O Si O Si O O O O O Si O O O Si O O Si O Si O O Si O O O Si O Si O O O O O Si O Si O Hf O Hf O O O O O O O O O Hf Hf Hf Hf O O O O O O O Hf Hf Hf O O O O O Hf Hf O O O O Hf O Hf O O O Hf O Hf Hf O Hf O O Hf O O O O Hf Hf Hf O Hf O O O O O Hf O Hf O O O Nb O O O O O Dy O Nb O O Nb O O Dy O O Nb O Dy Dy O O O", "tags": "110100111011100001001011010000100110001000000011011111000101111100111011111111111121212121222112112221222221222212122122121212212121112121111222111111111111111111111111", "positions_angstrom": [[1.599, 5.08, 11.754], [6.723, 8.161, 9.513], [6.332, 1.3, 5.459], [7.033, 5.108, 11.373], [5.314, 8.679, 8.667], [4.929, 1.329, 6.313], [6.584, 2.558, 10.933], [0.06, 2.632, 10.748], [1.906, 7.243, 15.36], [9.841, 3.925, 7.187], [9.143, 3.238, 11.361], [6.968, 9.368, 12.313], [4.663, 4.149, 11.647], [1.359, 10.039, 5.706], [8.41, 9.022, 7.654], [3.289, 8.158, 5.886], [5.456, 6.79, 6.683], [1.136, 3.475, 11.715], [3.045, 9.826, 7.899], [9.927, 9.384, 7.225], [4.628, 6.33, 10.365], [8.284, 3.799, 7.648], [4.102, 1.779, 11.968], [1.012, 5.975, 15.849], [10.483, 0.13, 6.351], [3.937, 5.601, 13.866], [7.74, 1.018, 6.234], [6.879, 6.454, 7.377], [4.402, 2.863, 6.393], [0.426, 1.409, 7.221], [8.23, 10.342, 11.909], [3.821, 6.833, 6.666], [3.861, 0.31, 5.623], [6.102, 2.817, 13.466], [0.92, 3.198, 14.727], [8.003, 7.577, 7.049], [0.567, 2.962, 7.613], [3.082, 6.84, 8.144], [5.39, 2.754, 12.03], [7.867, 2.301, 7.22], [8.279, 9.181, 9.246], [9.19, 0.723, 5.48], [6.716, 6.516, 8.996], [3.444, 5.372, 6.039], [4.472, 10.071, 8.672], [1.948, 3.514, 7.038], [7.147, 8.683, 13.71], [4.122, 10.422, 10.18], [2.856, 9.693, 6.269], [0.481, 6.213, 12.028], [10.494, 1.0, 10.924], [3.466, 5.794, 9.347], [6.668, 8.248, 11.108], [9.85, -0.081, 12.042], [8.104, 3.951, 9.24], [0.556, 2.949, 9.231], [3.469, 4.04, 6.989], [2.001, 8.354, 16.536], [7.447, 10.14, 7.016], [2.883, -0.326, 12.586], [7.706, 3.724, 10.76], [10.366, 8.859, 12.073], [5.459, 5.558, 11.532], [9.584, 4.612, 20.366], [3.98, 4.497, 8.494], [5.157, 0.792, 7.847], [2.214, 5.42, 10.293], [9.318, 7.012, 13.88], [4.157, 0.134, 11.773], [7.414, 4.981, 6.952], [0.033, 7.486, 12.984], [5.632, 10.283, 12.309], [7.746, 5.712, 20.16], [1.304, 0.466, 15.484], [7.741, 0.442, 20.179], [4.352, 4.443, 18.636], [0.727, 9.792, 18.358], [6.102, 6.549, 16.56], [0.726, 7.228, 18.758], [2.393, 9.826, 20.291], [7.763, 4.244, 18.711], [9.46, 1.893, 20.533], [2.511, 8.82, 24.283], [5.939, 7.08, 20.478], [2.509, 2.136, 22.757], [2.55, 3.137, 19.002], [6.008, 7.385, 22.763], [9.456, 8.303, 18.945], [4.259, 5.982, 22.277], [6.123, 1.87, 20.6], [9.51, 8.817, 24.287], [7.758, 8.504, 22.47], [2.508, 0.76, 24.23], [9.497, 7.114, 20.648], [7.39, 1.638, 15.268], [4.261, -0.529, 23.854], [2.524, 8.358, 18.824], [9.522, 3.204, 18.884], [2.509, 6.011, 24.232], [0.759, 8.504, 22.467], [0.762, 5.983, 22.276], [7.93, 7.044, 18.638], [0.759, 3.254, 22.464], [6.009, 2.137, 22.757], [7.76, -0.53, 23.856], [2.507, 3.569, 24.284], [7.758, 5.984, 22.276], [5.992, 4.563, 20.45], [4.258, 0.733, 22.273], [7.76, 4.72, 23.856], [0.762, 0.732, 22.271], [9.509, 2.136, 22.757], [2.492, 4.615, 20.371], [6.01, 3.565, 24.286], [6.023, 9.864, 20.207], [4.259, 4.72, 23.858], [7.76, 0.732, 22.272], [4.624, 5.382, 16.781], [0.76, 4.72, 23.855], [9.51, 6.007, 24.23], [0.75, 0.564, 20.174], [4.26, 3.254, 22.469], [2.604, 7.167, 20.565], [9.509, 7.386, 22.761], [4.122, 9.54, 18.515], [4.262, 8.507, 22.466], [9.509, 0.756, 24.226], [5.604, 1.123, 16.815], [2.51, 7.387, 22.76], [4.251, 0.372, 20.11], [0.76, -0.529, 23.853], [3.977, 6.878, 18.327], [4.288, 5.803, 20.191], [6.75, 9.223, 16.4], [6.009, 8.814, 24.291], [4.212, 1.938, 18.845], [9.51, 3.567, 24.284], [2.447, 1.86, 20.655], [6.013, 3.143, 18.966], [7.912, 9.71, 18.492], [0.763, 5.778, 20.162], [6.01, 0.754, 24.224], [7.76, 3.254, 22.467], [6.006, 6.006, 24.232], [0.402, 9.751, 16.515], [3.927, 1.765, 14.846], [9.736, 3.343, 16.732], [5.814, 3.686, 16.809], [9.626, 8.332, 16.591], [10.325, 0.706, 13.376], [7.806, 7.548, 15.34], [9.335, 0.428, 16.421], [0.949, 4.159, 16.335], [2.633, 5.202, 13.013], [1.299, 7.861, 14.011], [7.309, 0.405, 16.87], [2.649, 3.715, 16.897], [0.825, 1.957, 18.679], [5.984, 8.274, 18.444], [9.574, 9.821, 20.358], [4.528, 4.465, 14.846], [5.505, 2.476, 15.31], [3.43, 6.624, 15.102], [9.513, 1.975, 14.934], [2.135, 1.379, 13.666], [0.732, 4.471, 18.458], [5.111, 6.283, 12.966], [7.696, 1.716, 18.477]]}, "notes_on_the_results": {"known_limit": "Where our DFT code holds a lanthanide's 4f shell in the core, it uses pslibrary's PAW files with an added f projector. That projector was set by agreement with VASP, so a repeat in VASP isn't wholly independent. "}, "run_times": ["melt and quench of 2 cells with the learned potential PET-MAD, 64 runs (168 atoms): 1,987 to 5,715 s each on 4 vCPUs (AMD EPYC, Intel Xeon).", "r²SCAN relaxation in our DFT code, 127 runs (168 atoms): 121 to 622 s each on 16 vCPUs (AMD EPYC, Intel Xeon).", "HSE06 single point in our DFT code, 4 runs (168 atoms): 424 to 1,151 s each on 16 vCPUs (AMD EPYC, Intel Xeon)."]}